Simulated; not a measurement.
{"series": "the step X–H + H on an anion → bare X + H₂, in a cell of charge +1 (X is the site's own atom), at the dangling bonds in a stack of SiO₂ on Si(001) (model 3)", "what_changes": "the site", "about": "These values are gathered from the members' own records, and the series may have further members that aren't given here. A pair of members is compared in the methods that have both. The methods disagree on it if two put it in opposite orders, each by more than any stated margin, and it's otherwise too close to tell if one is within that margin. Signs are counted likewise. A percentage is null where the mean size is within the margin. Agreement between methods doesn't show that they're right.", "quantities": [{"quantity": "the barrier from the start, in eV", "methods_and_checks": ["Plane-wave PAW DFT, with waves that fade out about a cutoff of 510 eV and end at 561, the one k-point (¼, ¼, ¼) and 0.01 eV of Gaussian smearing. A learned potential proposed each route, and r²SCAN and HSE06 each relaxed its ends and its elastic band, unless a member's note says otherwise. The other hybrids are single points on HSE06's path, and the other functionals on r²SCAN's. Each member has its own lowest route, so the partner atoms can differ, as well as what the series changes. A route has a start and an end. Each is this route's own local minimum, with the reactants or the products side by side, and their lowest form can lie well under it. A site alone was relaxed once from the clean stack's structure, with no search for lower forms. Against 10 measured activation energies of H₂'s reaction with dangling bonds and of the H's loss, with zero-point terms, HSE06 was 0.35 eV off on average (16% of their size). That missed our marks, but beat predicting no change between like cases. The others' mean misses were: HISS 0.36 eV (17%), r²SCAN 0.39 eV (18%). At the Si and Ge of a channel, its barriers counted from H₂ in the gas were on average 0.33 eV too low (21%), and its energies to free an H atom 0.48 eV too high (18%). Some of the measured barriers count from H₂ dissolved in the oxide, which could move that first error by 0.1 eV (6%) either way. Those are all in Si, SiGe, SiC or SiO₂, and no other material's, passivant's or step's energy was checked. For SiO₂ on Si(001) (model 3), the HSE06 barrier for holes from Si into amorphous SiO₂, as a mean over its interfaces, is 0.69 eV (15%) under the median of 4 laboratories' measurements. For SiO₂ on Si(001) (model 3), the HSE06 barrier for electrons from the valence edge of Si into amorphous SiO₂, as a mean over its interfaces, is 0.55 eV (13%) under the median of 2 laboratories' measurements. On SiO₂ on Si(001) (model 3): The disorder of so small a cell leaves a built-in field of about 0.5 V/nm in the film, in HSE06, which shifts its levels with depth."], "members": [{"member": "a dangling bond on Si, backed by three O, at H113, 3.6 Å into the amorphous SiO₂ from interface 2, Si(001) under SiO₂", "HSE06": 0.75, "HISS": 0.85, "r²SCAN": 0.65}, {"member": "a dangling bond on Si, backed by three Si, at H110, 0.8 Å into the Si from interface 2, Si(001) under SiO₂", "note": "In HSE06 and r²SCAN the end's H₂ is stretched, so it is bound to the site and not free. In r²SCAN another route's start, with the reactants placed otherwise, lies 0.22 eV under this one's, so the barrier from there is that much higher.", "HSE06": 0.29, "HISS": 0.37, "r²SCAN": 0.18}, {"member": "a dangling bond on Si, backed by two Si and one O, at H111, 0.7 Å into the Si from interface 2, Si(001) under SiO₂", "note": "In HSE06 and r²SCAN the end's H₂ is stretched, so it is bound to the site and not free.", "HSE06": 0.21, "HISS": 0.27, "r²SCAN": 0.15}], "agreement": {"margin": 0.05, "all methods": {"on_each_member's_sign": {"agree": 3, "disagree": 0}, "on_each_pair's_order": {"agree": 2, "disagree": 0, "too_close_to_tell": 1}}, "HISS against HSE06": {"on_each_member's_sign": {"agree": 3, "disagree": 0}, "on_each_pair's_order": {"agree": 3, "disagree": 0}, "mean_difference": 0.08, "mean_absolute_difference_as_percent_of_the_mean_size": 19.2, "mean_absolute_difference_in_changes_between_members_as_percent_of_their_mean_size": 7.4}, "r²SCAN against HSE06": {"on_each_member's_sign": {"agree": 3, "disagree": 0}, "on_each_pair's_order": {"agree": 2, "disagree": 0, "too_close_to_tell": 1}, "mean_difference": -0.09, "mean_absolute_difference_as_percent_of_the_mean_size": 21.6, "mean_absolute_difference_in_changes_between_members_as_percent_of_their_mean_size": 9.3}}}, {"quantity": "the reverse barrier, in eV", "methods_and_checks": ["Plane-wave PAW DFT, with waves that fade out about a cutoff of 510 eV and end at 561, the one k-point (¼, ¼, ¼) and 0.01 eV of Gaussian smearing. A learned potential proposed each route, and r²SCAN and HSE06 each relaxed its ends and its elastic band, unless a member's note says otherwise. The other hybrids are single points on HSE06's path, and the other functionals on r²SCAN's. Each member has its own lowest route, so the partner atoms can differ, as well as what the series changes. A route has a start and an end. Each is this route's own local minimum, with the reactants or the products side by side, and their lowest form can lie well under it. A site alone was relaxed once from the clean stack's structure, with no search for lower forms. Against 10 measured activation energies of H₂'s reaction with dangling bonds and of the H's loss, with zero-point terms, HSE06 was 0.35 eV off on average (16% of their size). That missed our marks, but beat predicting no change between like cases. The others' mean misses were: HISS 0.36 eV (17%), r²SCAN 0.39 eV (18%). At the Si and Ge of a channel, its barriers counted from H₂ in the gas were on average 0.33 eV too low (21%), and its energies to free an H atom 0.48 eV too high (18%). Some of the measured barriers count from H₂ dissolved in the oxide, which could move that first error by 0.1 eV (6%) either way. Those are all in Si, SiGe, SiC or SiO₂, and no other material's, passivant's or step's energy was checked. For SiO₂ on Si(001) (model 3), the HSE06 barrier for holes from Si into amorphous SiO₂, as a mean over its interfaces, is 0.69 eV (15%) under the median of 4 laboratories' measurements. For SiO₂ on Si(001) (model 3), the HSE06 barrier for electrons from the valence edge of Si into amorphous SiO₂, as a mean over its interfaces, is 0.55 eV (13%) under the median of 2 laboratories' measurements. On SiO₂ on Si(001) (model 3): The disorder of so small a cell leaves a built-in field of about 0.5 V/nm in the film, in HSE06, which shifts its levels with depth."], "members": [{"member": "a dangling bond on Si, backed by three O, at H113, 3.6 Å into the amorphous SiO₂ from interface 2, Si(001) under SiO₂", "HSE06": 0.33, "HISS": 0.43, "r²SCAN": 0.31}, {"member": "a dangling bond on Si, backed by three Si, at H110, 0.8 Å into the Si from interface 2, Si(001) under SiO₂", "note": "In HSE06 and r²SCAN the end's H₂ is stretched, so it is bound to the site and not free. In r²SCAN another route's start, with the reactants placed otherwise, lies 0.22 eV under this one's, so the barrier from there is that much higher.", "HSE06": 0.25, "HISS": 0.31, "r²SCAN": 0.21}, {"member": "a dangling bond on Si, backed by two Si and one O, at H111, 0.7 Å into the Si from interface 2, Si(001) under SiO₂", "note": "In HSE06 and r²SCAN the end's H₂ is stretched, so it is bound to the site and not free.", "HSE06": 0.06, "HISS": 0.08, "r²SCAN": 0.06}], "agreement": {"margin": 0.05, "all methods": {"on_each_member's_sign": {"agree": 3, "disagree": 0}, "on_each_pair's_order": {"agree": 3, "disagree": 0}}, "HISS against HSE06": {"on_each_member's_sign": {"agree": 3, "disagree": 0}, "on_each_pair's_order": {"agree": 3, "disagree": 0}, "mean_difference": 0.06, "mean_absolute_difference_as_percent_of_the_mean_size": 28.1, "mean_absolute_difference_in_changes_between_members_as_percent_of_their_mean_size": 29.6}, "r²SCAN against HSE06": {"on_each_member's_sign": {"agree": 3, "disagree": 0}, "on_each_pair's_order": {"agree": 3, "disagree": 0}, "mean_difference": -0.02, "mean_absolute_difference_as_percent_of_the_mean_size": 9.4, "mean_absolute_difference_in_changes_between_members_as_percent_of_their_mean_size": 14.8}}}, {"quantity": "the reaction energy, in eV", "methods_and_checks": ["Plane-wave PAW DFT, with waves that fade out about a cutoff of 510 eV and end at 561, the one k-point (¼, ¼, ¼) and 0.01 eV of Gaussian smearing. A learned potential proposed each route, and r²SCAN and HSE06 each relaxed its ends and its elastic band, unless a member's note says otherwise. The other hybrids are single points on HSE06's path, and the other functionals on r²SCAN's. Each member has its own lowest route, so the partner atoms can differ, as well as what the series changes. A route has a start and an end. Each is this route's own local minimum, with the reactants or the products side by side, and their lowest form can lie well under it. A site alone was relaxed once from the clean stack's structure, with no search for lower forms. Against 10 measured activation energies of H₂'s reaction with dangling bonds and of the H's loss, with zero-point terms, HSE06 was 0.35 eV off on average (16% of their size). That missed our marks, but beat predicting no change between like cases. The others' mean misses were: HISS 0.36 eV (17%), r²SCAN 0.39 eV (18%). At the Si and Ge of a channel, its barriers counted from H₂ in the gas were on average 0.33 eV too low (21%), and its energies to free an H atom 0.48 eV too high (18%). Some of the measured barriers count from H₂ dissolved in the oxide, which could move that first error by 0.1 eV (6%) either way. Those are all in Si, SiGe, SiC or SiO₂, and no other material's, passivant's or step's energy was checked. For SiO₂ on Si(001) (model 3), the HSE06 barrier for holes from Si into amorphous SiO₂, as a mean over its interfaces, is 0.69 eV (15%) under the median of 4 laboratories' measurements. For SiO₂ on Si(001) (model 3), the HSE06 barrier for electrons from the valence edge of Si into amorphous SiO₂, as a mean over its interfaces, is 0.55 eV (13%) under the median of 2 laboratories' measurements. On SiO₂ on Si(001) (model 3): The disorder of so small a cell leaves a built-in field of about 0.5 V/nm in the film, in HSE06, which shifts its levels with depth."], "members": [{"member": "a dangling bond on Si, backed by three O, at H113, 3.6 Å into the amorphous SiO₂ from interface 2, Si(001) under SiO₂", "HSE06": 0.42, "HISS": 0.42, "r²SCAN": 0.34}, {"member": "a dangling bond on Si, backed by three Si, at H110, 0.8 Å into the Si from interface 2, Si(001) under SiO₂", "note": "In HSE06 and r²SCAN the end's H₂ is stretched, so it is bound to the site and not free. In r²SCAN another route's start, with the reactants placed otherwise, lies 0.22 eV under this one's, so the barrier from there is that much higher.", "HSE06": 0.04, "HISS": 0.06, "r²SCAN": -0.02}, {"member": "a dangling bond on Si, backed by two Si and one O, at H111, 0.7 Å into the Si from interface 2, Si(001) under SiO₂", "note": "In HSE06 and r²SCAN the end's H₂ is stretched, so it is bound to the site and not free.", "HSE06": 0.15, "HISS": 0.19, "r²SCAN": 0.09}], "agreement": {"margin": 0.05, "all methods": {"on_each_member's_sign": {"agree": 2, "disagree": 0, "too_close_to_tell": 1}, "on_each_pair's_order": {"agree": 3, "disagree": 0}}, "HISS against HSE06": {"on_each_member's_sign": {"agree": 2, "disagree": 0, "too_close_to_tell": 1}, "on_each_pair's_order": {"agree": 3, "disagree": 0}, "mean_difference": 0.02, "mean_absolute_difference_as_percent_of_the_mean_size": 9.8, "mean_absolute_difference_in_changes_between_members_as_percent_of_their_mean_size": 10.5}, "r²SCAN against HSE06": {"on_each_member's_sign": {"agree": 2, "disagree": 0, "too_close_to_tell": 1}, "on_each_pair's_order": {"agree": 3, "disagree": 0}, "mean_difference": -0.0667, "mean_absolute_difference_as_percent_of_the_mean_size": 32.8, "mean_absolute_difference_in_changes_between_members_as_percent_of_their_mean_size": 5.3}}}]}